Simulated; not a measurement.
{"formula": "BeSnP2", "space_group": "I-42d", "property": "point defect", "of": {"defect": "Cr on Sn's site"}, "method": {"name": "HSE06 supercell at one k-point, with the atoms held where r²SCAN left them after a search in PBEsol, and corrected for its size", "program": "VASP 6.6.1, with our DFT code for the band gap and the permittivities, and pydefect 0.10.1 for the correction", "known_error": "Twelve levels of V to Ni in five semiconductors, none an oxide or halide, lay 0.2 eV too near the valence band on average and up to 0.75."}, "notes": ["Charges from +2 to −2 were calculated, in a supercell of 48 atoms whose images lie 10.1 Å apart. There, at one mean-value k-point, away from Γ, VASP relaxed 25 defect structures with PBEsol, and then, with r²SCAN, the best at each charge that the defect held. A relaxation stops, often at its first step in the second functional, once it is predicted to gain under 4 meV more in the first or 8 meV in the second, and that gain is counted. One that runs out of steps may have up to 50 meV left. The size correction (after Kumagai and Oba) uses a static permittivity of 11.7 to 11.8 by axis.", "Only the nearest neighbours are listed, so longer bonds may be left out.", "The remaining notes are on the crystal's structure and ground state.", "The gap in r²SCAN is typically 20 to 30% too narrow, by our tests."], "caution": "Some of these results are doubtful; see the notes after them.", "structure": {"cell": {"a": 5.408, "c": 10.874}, "sites": [["Be", "4a", 0, 0, 0], ["Sn", "4b", 0, 0, 0.5], ["P", "8d", 0.1986, 0.25, 0.125]], "relaxed_in": "r²SCAN", "starting_structure": "a calculated one from the Materials Project"}, "values": {"host_band_gap_eV": 1.64, "stable_charges": [0, -1, -2], "transition_levels": [{"charges": "0/-1", "above_valence_band_eV": 0.63, "below_conduction_band_eV": 1.02}, {"charges": "-1/-2", "above_valence_band_eV": 1.54, "below_conduction_band_eV": 0.1}]}, "ground_state": {"method": "r²SCAN", "program": "our DFT code", "energy_above_hull_meV_per_atom": 5, "magnetic_order": "none"}, "notes_on_the_results": {"notes": ["VASP then ran HSE06 on four of the defect's structures and on the perfect cell, with the atoms held. Those are the states that were stable in r²SCAN or might become so, with any other spin that lay lowest in PBEsol but that neither of the two could hold, and the hybrid hasn't tested any other charge. The valence-band top is the perfect cell's highest level, moved by r²SCAN's step from its k-point to the true top, and the gap of 1.6 eV is HSE06's by our DFT code. These values leave out spin–orbit coupling, which narrows the ground state's gap by 0.03 eV.", "As the Fermi level rises through the gap, the defect's charge goes from 0 to −1, then −2. (0/−1) lies 0.63 eV above the valence-band top and 1.02 eV below the conduction-band bottom. (−1/−2) lies 1.54 eV above the valence-band top and 0.10 eV below the conduction-band bottom. No positive state was found to be stable in the gap.", "Counting from the valence-band top, the study from r²SCAN's energies, in the same gap, has (0/−1) at 0.89 eV.", "At a charge of 0, with two unpaired electrons and 80% of the atoms' spin on one Cr, it has 4 P at 2.35 Å, where Sn had 4 P at 2.52 Å. At a charge of −1, with three unpaired electrons and 87% of the atoms' spin on one Cr, it has 4 P at 2.39 Å, where Sn had 4 P at 2.52 Å. At a charge of −2, with four unpaired electrons and 90% of the atoms' spin on one Cr, it has 4 P at 2.41 to 2.44 Å, where Sn had 4 P at 2.52 Å.", "In HSE06 some of the charge is in a band at a charge of +2, so that state is left out.", "Where Cr has a partly filled d or f shell, its levels are less sure, since its structures and spins come from semilocal functionals, and a hybrid too can misplace such a shell. That near the conduction-band bottom, and at so high a charge, (−1/−2) may not lie in the gap at all, given the error of the correction for the cell's size."]}, "run_times": {"this_property": ["Our DFT code, r²SCAN single point (8 atoms, 75 k-points): 6 s on 4 vCPUs (Intel Xeon Platinum 8488C).", "Our DFT code, HSE06 single point with band energies (8 atoms, 5×5×5 k-mesh, bands at 3 k-points): 62 s on 16 vCPUs (AMD EPYC).", "Our DFT code, r²SCAN single point with band energies (8 atoms, 147 k-points, bands at 4 k-points): 7 s on 4 vCPUs (AMD EPYC).", "Our DFT code, r²SCAN DFPT Γ-point phonons, permittivity and Born charges with their ground state (8 atoms, 147 k-points, 8×8×8 k-mesh for the density and further k-points of its own for the field's response): 29 s on 16 vCPUs (AMD EPYC).", "pydefect, finite-size charge corrections, 27 runs: 2 to 3 s each on 4 vCPUs, summing to 58 s.", "Its runs, timed or not, include those on the perfect crystal, and the semilocal search for the defect's structures."]}}